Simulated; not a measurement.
{"formula": "C14H14CuN4O6", "space_group": "P-1", "property": "refractive index and optical absorption", "method": {"name": "r²SCAN+rVV10 by independent particles, moved to HSE06's gap, without excitons, local fields, phonons or spin–orbit coupling", "program": "dft", "known_error": "We have no test on magnets, and in our tests on 54 other crystals with direct gaps over 1.2 eV, it missed the refractive index measured below the gap by 3% on average."}, "notes": ["The onsets share the error of HSE06's gap. In our tests on nine magnetic oxides of copper, HSE06's gap was always wider than the measured one, by 1.4 eV on average.", "Coordinates of k are in the reciprocal axes of the conventional cell.", "The remaining notes are on the crystal's structure and ground state.", "r²SCAN binds monovalent Cu in oxides too weakly against divalent Cu and the metal, by about 0.1 eV for each Cu atom in our test against measurement. So it makes Cu₂O unstable against CuO and Cu, though the real one is stable.", "Without a U, the gap in r²SCAN+rVV10 of a compound with moments on an open d shell can be several times too narrow.", "r²SCAN+rVV10 can choose the wrong magnetic order, or give one to a crystal that really has none."], "caution": "Some of these results are doubtful; see the notes after them.", "values": {"refractive_index_at_long_wavelengths": 1.74, "electronic_permittivity": 3.04, "refractive_index_at_589_nm": 1.8, "refractive_index_at_589_nm_by_polarisation": {"at 12° from c": 1.62, "at 28° from a": 1.81, "at 18° from b": 1.96}, "birefringence_at_long_wavelengths": 0.27, "birefringence_at_589_nm": 0.346, "abbe_number": 15, "onset_of_direct_absorption_at_1_per_μm_eV": 3.06, "onset_above_band_gap_eV": 0.42, "onset_of_direct_absorption_at_10_per_μm_eV": 3.94, "direct_absorption_at_589_nm_per_μm": 0, "efficiency_of_an_ideal_solar_cell_0.5_μm_thick_by_direct_absorption_percent": 3.0}, "structure": {"cell": {"a": 5.875, "b": 7.974, "c": 8.51, "alpha": 78.41, "beta": 76.12, "gamma": 88.71}, "sites": [["Cu", "1a", 0, 0, 0], ["C", "2i", 0.1038, 0.7421, 0.5187], ["C", "2i", 0.1167, 0.3458, 0.9637], ["C", "2i", 0.1386, 0.6591, 0.9383], ["C", "2i", 0.2388, 0.5037, 0.9009], ["C", "2i", 0.2643, 0.9173, 0.249], ["C", "2i", 0.474, 0.5067, 0.8099], ["C", "2i", 0.4734, 0.1804, 0.5735], ["O", "2i", 0.0664, 0.9248, 0.2164], ["O", "2i", 0.2093, 0.2055, 0.9456], ["O", "2i", 0.245, 0.7994, 0.8953], ["N", "2i", 0.2955, 0.8362, 0.3931], ["N", "2i", 0.3332, 0.4914, 0.2657], ["H", "2i", 0.0431, 0.2711, 0.5347], ["H", "2i", 0.0504, 0.8091, 0.6213], ["H", "2i", 0.1621, 0.6149, 0.5643], ["H", "2i", 0.3494, 0.0901, 0.6649], ["H", "2i", 0.4209, 0.9793, 0.1607], ["H", "2i", 0.4138, 0.3107, 0.577], ["H", "2i", 0.4831, 0.1576, 0.4499]], "relaxed_in": "r²SCAN+rVV10", "starting_structure": "a measured one from the Crystallography Open Database"}, "ground_state": {"method": "r²SCAN+rVV10", "program": "dft", "energy_above_hull_meV_per_atom": 275, "magnetic_order": "ferromagnetic", "kind_of_order_is_decided_in_this_method": false}, "notes_on_the_results": {"notes": ["Every transition is moved up by 1.47 eV, which makes the least direct gap 2.79 eV, as in HSE06. The band gap in HSE06 is 2.64 eV, and without a phonon or the flip of a spin nothing is absorbed between the two.", "The transition across r²SCAN+rVV10's least direct gap, at the zone-boundary point k = (0.5, 0, 0), is forbidden or nearly so: its Kane energy 2|p|²/m is under 0.01 eV. The first transition at that point whose mean Kane energy is 1 eV or more lies 2.19 eV higher.", "Some polarisation reaches 1 per μm at 2.81 eV, but from 3.19 to 3.35 eV none does, and only at 4.78 eV do they all. The first polarisation lies at 8° from b and the last at 37° from c, 81° apart. In between, the strongest absorption falls back to 0.00 per μm, at 3.24 eV.", "Up to 10 eV, the mean ε₂, smoothed, has 6 peaks, of which the lowest in energy and the most prominent are 0.19 at 3.1 eV, 2.7 at 4.3 eV, 2.7 at 5.1 eV and 3.6 at 7.0 eV.", "Sunlight (AM1.5G) offers 4.6 mA/cm² above the band gap of 2.64 eV, of which a film 500 nm thick on a mirror, with no reflection at its front, absorbs 1.4 by direct transitions. With only the radiative loss of a perfect absorber with that gap, a film's efficiency would be 3.0%. That is as uncertain as the absorption near the edge.", "The shift exceeds the gap that it corrects, so the strength of the absorption near the edge is uncertain. Where that absorption is strong, the index is uncertain too, even at long wavelengths. In a magnet one shift for all transitions is crude, and those within an ion's own shell, which colour many such crystals, are missing. Local fields would lower the index and the absorption most for light polarised perpendicular to its chains.", "A weaker band lies below the main absorption, and the onset at 1 per μm may be either's.", "The remaining notes are on the crystal's structure and ground state.", "Its volume ends 6% smaller than in the measured structure from which it began. The calculation leaves out thermal and zero-point expansion.", "The magnetic order is undecided, since the lowest states are too close to rank with confidence.", "The gap depends on the order: in r²SCAN+rVV10 and on the same k-points, another state, with opposed spins and no net moment, has a gap that is 0.13 eV wider."]}, "run_times": {"this_property": ["HSE06 single point with band energies (39 atoms, 24 k-points, bands at 4 k-points, spin-polarised): 68 s on 16 vCPUs (AMD EPYC).", "r²SCAN+rVV10 single point with independent-particle optics, 2 runs (39 atoms, 120 k-points, spin-polarised): 1.7 min (1 k-point for the optics, 47 empty bands) and 17 min (93 empty bands) on 16 vCPUs (AMD EPYC).", "Together these used 5.4 vCPU-hours."]}}